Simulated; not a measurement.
{"series": "The residual resistivity of Ti3Al (D019) as it loses its order", "what_changes": "the long-range chemical order, and lastly the lattice", "about": "These values are gathered from the members' own records, and the series may have further members that aren't given here. A pair of members is compared in the methods that have both. The methods disagree on it if two put it in opposite orders, each by more than any stated margin, and it's otherwise too close to tell if one is within that margin. Signs are counted likewise. A percentage is null where the mean size is within the margin. Agreement between methods doesn't show that they're right.", "quantities": [{"quantity": "the residual resistivity, in µΩ·cm", "methods_and_checks": [{"for": ["an order of 0.75", "an order of 0.00"], "about": "The Kubo–Greenwood formula on plane-wave DFT in VASP, with our own extrapolation from an added scattering rate η to none, in three random supercells of about 200 sites, with their atoms at rest after relaxations by a learned potential and then PBEsol. The cells' scatter leaves a value unsure by several per cent or more, in all the methods alike, so close members' order is unsure. We didn't calculate whether a crystal would hold so much disorder. We compared about 680 of our results with about 3 defects for each 100 sites, in PBEsol, with the dilute limit by another method and program, which they needn't match exactly. In hosts with ample carriers, about 530 defects with no spin gave a median of 0.99 times that limit, with four fifths between 0.78 and 1.22 times, and all between 0.3 and 2.5. Another 70 weak scatterers, whose limit is under 5 µΩ·cm, gave 0.8 to 2.3 times, and 34 that were run with spin 0.2 to 1.9. In semimetals and other hosts with few carriers, 46 gave 0.1 to 3.3 times. That leaves out the cases that we call unresolved and ten whose guests lay in another place, and no larger amount was compared. The functionals share these errors, so their spread is no bound on them. This method narrowly passed its lab check on crystals. r²SCAN (or PBEsol, for three with moments) was off by a factor of 1.32 on average, where our limit for passing is 1.35, against the measured residual resistivities of 21 crystals with 2 to 26% of vacancies or solutes. It gave 0.6 to 1.3 times the measured value, but 3.5 times for one nitride whose perfect crystal is unstable. It put in the right order all ten pairs that differ only in amount, and whose measured values differ by over 20%. None had interstitials or exchanged atoms, and none was of NiAl, TiN, Ru, Mo, Rh or Ir."}, {"for": ["amorphous"], "about": "The Kubo–Greenwood formula on plane-wave DFT in VASP, with our own extrapolation from an added scattering rate η to none, in three glasses of about 140 atoms that a learned potential quenched, with their atoms at rest after relaxations by a learned potential and then PBEsol. The cells' scatter leaves a value unsure by several per cent or more, in all the methods alike, so close members' order is unsure. We haven't tested the size of the glass's cell, or the speed of its quench. This method missed its lab check on glasses. r²SCAN (or PBEsol, for one with moments) was off by a factor of 1.5 on average, where our limit for passing is 1.35, against the measured resistivities of 14 amorphous alloys of transition metals with Si, Al or N. It was too low for 12 of them, and sevenfold too low for the richest in Si. It also put two of Ti with Si in the wrong order, among three pairs that differ only in composition. All were of two elements, only one had N, and none had Cu, Ru, Rh, Ir, B, C, O or two transition metals."}], "members": [{"member": "an order of 0.75", "note": "The perfect crystal should give zero, but gives 59 µΩ·cm in r²SCAN, 73 µΩ·cm in PBEsol and 75 µΩ·cm in LDA, as the fit can take low transitions between a crystal's own bands for scattering. But these cells' spectrum in PBEsol is flat on average up to 0.3 eV, and each method's value is within 10% of what its lowest 0.05 eV gives with no fit, so the fit probably doesn't err so here. The perfect crystal has few or slow carriers, which so few k-points sample poorly, so with few or weak defects the value may be off severalfold. These cells have no spin, though r²SCAN gives their host or guest moments in some of our other runs. So r²SCAN's value may not be for its own lowest state.", "r²SCAN": 202.0, "PBEsol": 187.0, "LDA": 183.0}, {"member": "an order of 0.00", "note": "These cells have no spin, though r²SCAN gives their host or guest moments in some of our other runs. So r²SCAN's value may not be for its own lowest state.", "r²SCAN": 194.0, "PBEsol": 178.0, "LDA": 173.0}, {"member": "amorphous", "note": "A glass began to crystallise in its first quench, and was cooled again faster.", "r²SCAN": 182.0, "PBEsol": 166.0, "LDA": 161.0}], "agreement": {"margin": 2.0, "all methods": {"on_each_member's_sign": {"agree": 3, "disagree": 0}, "on_each_pair's_order": {"agree": 3, "disagree": 0}}, "PBEsol against r²SCAN": {"on_each_member's_sign": {"agree": 3, "disagree": 0}, "on_each_pair's_order": {"agree": 3, "disagree": 0}, "mean_difference": -15.7, "mean_absolute_difference_as_percent_of_the_mean_size": 8.1, "mean_absolute_difference_in_changes_between_members_as_percent_of_their_mean_size": 5.0}, "LDA against r²SCAN": {"on_each_member's_sign": {"agree": 3, "disagree": 0}, "on_each_pair's_order": {"agree": 3, "disagree": 0}, "mean_difference": -20.3, "mean_absolute_difference_as_percent_of_the_mean_size": 10.6, "mean_absolute_difference_in_changes_between_members_as_percent_of_their_mean_size": 10.0}}}]}